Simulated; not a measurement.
{"formula": "K3Nb8O21", "space_group": "P6_3/mcm", "property": "plasma frequency and Fermi velocity", "method": {"name": "r²SCAN", "program": "The DFT code and BoltzTraP2 26.3.1", "known_error": "In our tests on 28 metals, its plasma frequencies missed the measured ones by 13% in the median and were mostly too high, most of all in the magnets Fe and FeSn, at 1.7 and 2.6 times the measured."}, "notes": ["BoltzTraP2 interpolated the bands from 6900 irreducible k-points. The sums over the Fermi surface are at 300 K, without spin–orbit coupling. The plasma frequency is Drude's, unscreened. All electrons are taken to have one mean free path λ, which isn't calculated. Correlations that make electrons heavier are left out."], "values": {"plasma_frequency_eV": 1.48, "rms_fermi_velocity_1e5_m_per_s": 2.5, "resistivity_times_mean_free_path_1e-16_ohm_m2": 66.7, "lowest_plasma_frequency_eV": 1.33, "highest_plasma_frequency_eV": 1.73, "resistivity_times_mean_free_path_along_best_axis_1e-16_ohm_m2": 63.7, "resistivity_times_mean_free_path_along_worst_axis_1e-16_ohm_m2": 68.3}, "structure": {"cell": {"a": 9.182, "c": 12.028}, "sites": [["K", "6g", 0.405, 0, 0.25], ["Nb", "4d", "1/3", "2/3", 0], ["Nb", "12k", 0.249, 0, 0.5946], ["O", "6g", 0.7964, 0, 0.25], ["O", "12k", 0.201, 0, 0.0731], ["O", "24l", 0.1676, 0.4811, 0.5955]], "relaxed_in": "r²SCAN", "starting_structure": "a measured one from the Crystallography Open Database"}, "ground_state": {"method": "r²SCAN", "program": "dft", "energy_above_hull_meV_per_atom": 0, "magnetic_order": "none"}, "notes_on_the_results": {"notes": ["The plasma frequency is 1.33 eV in the ab plane and 1.73 along c, with a root mean square of 1.48. On their own k-mesh, these sums have 0.18 states per eV and atom at the Fermi level.", "The resistivity times λ is 68.3 × 10⁻¹⁶ Ω m² in the ab plane and 63.7 along c, with a harmonic mean of 66.7.", "The remaining notes are on the crystal's structure and ground state.", "The ground state's Fermi level lies about 0.7 eV above a gap of about 2.4 eV, with 2 electrons between them for every 64 atoms."]}, "run_times": {"this_property": ["r²SCAN single point with band energies, 26 runs (64 atoms, 100 k-points): from 29 s (bands at 15 k-points) to 14 min (bands at 320 k-points) on 16 vCPUs (Intel Xeon), summing to 2.8 h.", "BoltzTraP2, band interpolation and Boltzmann transport, 7 runs (64 atoms, 8 bands): from 2 s (15 irreducible k-points) to 49 s (2,464 irreducible k-points) on 4 vCPUs (Intel Xeon), summing to 80 s.", "BoltzTraP2, band interpolation and Boltzmann transport (64 atoms, 8 bands, 6,900 irreducible k-points): 5.3 min on 32 vCPUs (AMD EPYC).", "Together these used 47 vCPU-hours."]}}